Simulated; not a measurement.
{"formula": "V3AsTe3", "space_group": "P6_3/m", "property": "surface energy and band edges", "of": {"face": "(1 0 -1 0)", "termination": "Te, with V at 1.70 Å beneath it as cut"}, "method": {"name": "r²SCAN on a slab, with HSE06 for the band edges that are marked so", "program": "dft", "known_error": "Magnets with a gap are untested, and on ten faces of other crystals ionisation energies were on average 0.8 eV too low in r²SCAN and 0.4 eV off in HSE06, and up to 1.7 and 1.1 too low."}, "notes": ["Those differ slightly, which adds to the error of any difference between the runs, and can by itself fail a check.", "The slab was started in the crystal's magnetic order, and no other was tried at the face.", "The band edges given are the crystal's own.", "The surface stress is rough: in our test on one face of a metal, it went from 0.8 to 1.9 N/m with the mesh and the thickness.", "The moments are sizes, for each element's outermost atoms, however deep those lie. Each is within a sphere whose radius is about 0.4 of its atom's shortest bond, so a change in that bond at the face changes the value by that alone.", "The cut isn't flat, but goes round some atoms.", "The cut breaks 10.4 V–Te (2.73 to 2.78 Å) bonds per nm², for the two new faces together.", "The slab's atoms weren't shaken in DFT, so any distortion that orders the orbitals at the face may have been missed. In our tests with a U on six faces whose ions have a choice of orbitals, shaking lowered two surface energies, by 12 and 23%.", "The slab is bare and stoichiometric. A learned potential (PET-OMat) chose its cut and starting positions, from which r²SCAN relaxed it, with its middle held. A reconstruction may have been missed.", "The values leave out spin–orbit coupling.", "The remaining notes are on the crystal's structure and ground state.", "r²SCAN can choose the wrong magnetic order, or give one to a crystal that really has none."], "caution": "Some of these results are doubtful; see the notes after them.", "values": {"surface_energy_J_per_m2": 0.61, "ionisation_energy_eV": 5.43, "electron_affinity_eV": 5.11, "ionisation_energy_hse06_eV": 5.36, "electron_affinity_hse06_eV": 5.19, "work_function_eV": 5.25, "gap_at_face_eV": 0.0, "tensile_surface_stress_averaged_over_directions_N_per_m": 0.3, "outer_atoms_move_out_from_slab_middle_A": {"Te": 0.11}, "moment_within_spheres_of_topmost_atoms_μB": {"V": 1.79}, "their_moment_within_spheres_in_the_crystal_μB": {"V": 1.66}}, "structure": {"cell": {"a": 10.205, "c": 3.775}, "sites": [["V", "6h", 0.5073, 0.1584, 0.25], ["As", "2c", "1/3", "2/3", 0.25], ["Te", "6h", 0.3436, 0.3097, 0.25]], "relaxed_in": "r²SCAN", "starting_structure": "a calculated one, made by putting other elements into a structure from the Materials Project or the Crystallography Open Database and relaxing it with the learned potential PET-OMat", "slab": {"atoms": 42, "thickness_A": 26.5, "surface_cell": {"a": 3.78, "b": 10.2, "gamma": 90.0}}}, "ground_state": {"method": "r²SCAN", "program": "dft", "energy_above_hull_meV_per_atom": 38, "magnetic_order": "antiferromagnetic"}, "notes_on_the_results": {"notes": ["The slab has no gap. That may be because its faces have states of their own, but also because its d or f electrons have filled other orbitals than in the crystal, so all its values are doubtful.", "HSE06 was run on a mesh that is coarse for a slab with no gap, so its band edges are less sure.", "The remaining notes are on the crystal's structure and ground state.", "Without a U, the gap in r²SCAN of a compound with moments on an open d shell can be several times too narrow."]}, "run_times": {"this_property": ["The learned potential PET-OMat, first guess at the structure, which DFT may not use (14 atoms): 8 s on 4 vCPUs (Intel Xeon).", "The learned potential PET-OMat, screening and relaxations of candidate slabs, 3 runs (at most 96 atoms): from 2.5 min (1 face) to 9.4 min (13 faces) on 16 vCPUs (AMD EPYC), summing to 15 min.", "r²SCAN relaxation in a fixed cell, 11 runs (spin-polarised, cell with vacuum): from 1.9 min (28 atoms, 18 k-points, 7 steps) to 7.7 min (70 atoms, 6 k-points, 8 steps) on 16 vCPUs, summing to 48 min.", "r²SCAN single point (70 atoms, 9 k-points, spin-polarised, cell with vacuum): 9 s on one H100 GPU.", "r²SCAN single point, 2 runs (14 atoms, spin-polarised): 2.6 min (126 k-points) and 7.1 min (720 k-points) on 4 vCPUs (Intel Xeon 6975P-C).", "r²SCAN single point, 12 runs (spin-polarised): from 25 s (28 atoms, 12 k-points, cell with vacuum) to 21 min (56 atoms, 60 k-points, cell with vacuum) on 16 vCPUs, summing to 63 min.", "r²SCAN single point with band energies (98 atoms, 9 k-points, bands at 14 k-points, spin-polarised, cell with vacuum): 32 min on 16 vCPUs (Intel Xeon).", "r²SCAN single point with band energies, 2 runs (14 atoms, bands at 1 k-point, spin-polarised): 25 s (24 k-points) and 58 s (72 k-points) on 4 vCPUs (Intel Xeon).", "HSE06 single point with band energies, 2 runs (14 atoms, 24 k-points, bands at 2 k-points, spin-polarised): 3.2 to 5.4 min each on 16 vCPUs (Intel Xeon).", "PBEsol+U single point, 5 runs (14 atoms, 16 k-points, spin-polarised): 26 to 32 s each on 4 vCPUs (AMD EPYC), summing to 2.5 min.", "PBEsol+U search for the lowest filling of the orbitals (14 atoms, 16 k-points, spin-polarised, light settings): 5.8 min on 4 vCPUs (AMD EPYC).", "PBEsol+U single point (14 atoms, 16 k-points, spin-polarised): 47 s on 4 vCPUs (AMD EPYC).", "HSE06 single point, 2 runs (spin-polarised, cell with vacuum): 12 min (42 atoms, 12 k-points) and 19 min (70 atoms, 4 k-points) on 32 vCPUs.", "HSE06 single point, 2 runs (12 k-points, spin-polarised, cell with vacuum): 5.4 min (28 atoms) and 28 min (42 atoms) on 16 vCPUs.", "Together these used 71 vCPU-hours and 9 s of an H100.", "These runs were for 4 cuts of its faces together."]}}